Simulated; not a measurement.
{"material": "amorphous SiO₂/largely crystalline HfO₂ with an oxide layer of 75% Sr and 25% Zr", "family": "dipole layers between amorphous silica and largely crystalline hafnia", "design": {"dopant": "Sr", "codopant": "Zr", "share": 25}, "added_cations_1e14_per_cm2": {"Sr": 5.44, "Zr": 1.81}, "method": "Learned potentials made this structure. NEP89 quenched the two films, and PET-MAD relaxed them, and then, with every mass set to 25 u, melted the middle of the stack at 5000 K, held it at 3200 K for 4.5 ps, cooled it to 1400 K in 9 ps and then to 100 K, and relaxed it. r²SCAN at 500 eV (PAW, Γ point, dipole correction) then relaxed it for up to 12 steps, towards 0.12 eV/Å. Atoms tagged 0 stayed where the potentials put them, and those tagged 2 moved as one body. The undoped stacks' and crystalline oxides' values were calculated beforehand in the DFT code, with the same PAW files. A threshold shift is the vacuum step of a blank, which is the same stack with a layer of HfO₂, less this stack's.", "check_against_measurements": "This method missed its check: for six elements, differences between mean shifts were 0.32 V off, where 0.25 was allowed and predicting no change gives 0.44. That supports a large change's direction, and not its size. The other quantities are unchecked. Measured with Sr alone, in other stacks: the most negative of five caps of unknown dose (Kirsch et al., Applied Physics Letters, 2008), whose shifts were 0.25 to 0.6 V in size (Sivasubramani et al., VLSI Symposium 2007). No measured shift was compared for Zr.", "limits": "There is no silicon channel, gate metal or fixed charge, and the layer was put at the interface by hand. The potentials have no explicit long-range electrostatics. PET-MAD's energies favour large dipoles more than r²SCAN's do, so it probably exaggerates differences between layers. The slab's free faces can set its gap. The melt's height is fixed by an assumed volume for each oxide, which the added thickness mostly repeats.", "note": "This is one small glass. Its step scatters from glass to glass by 0.6 to 1.2 V, depending on the layer, so only the mean of many is a prediction. A state's shares are as the DFT code divides it among the atoms, and another division would give other shares.", "zero_of_the_shifts": "The blank only adds HfO₂ to HfO₂, which should shift nothing, yet its vacuum step lies 0.26 ± 0.05 V from that of the stack with no layer, for an unknown cause. So the zero of these shifts is unsure by about that much, and those from the blank were mostly more negative than the measured ones.", "threshold_shift_of_all_cells_V": {"mean": -1.057, "standard_error": 0.075, "cells": 128, "mean_from_the_stack_with_no_layer": -0.793}, "r2SCAN": {"vacuum_step_hafnia_less_silica_eV": -1.594, "slab_gap_eV": 3.908, "highest_filled_state_shares": {"O": 0.94, "Si": 0.05, "Hf": 0.0, "Sr": 0.01, "Zr": 0.0}, "lowest_empty_state_shares": {"O": 0.39, "Si": 0.0, "Hf": 0.61, "Sr": 0.0, "Zr": 0.0}, "threshold_shift_V": 0.678, "largest_force_left_eV_per_angstrom": 0.102, "dopants": {"Sr": {"effective_coordination_number": 4.69, "oxygen_bond_angstrom": 2.512, "share_of_its_oxygens_on_Si": 0.62, "share_of_its_oxygens_on_Hf": 0.38}, "Zr": {"effective_coordination_number": 4.34, "oxygen_bond_angstrom": 2.013, "share_of_its_oxygens_on_Si": 0.29, "share_of_its_oxygens_on_Hf": 0.57}}, "Si_O_Si_bridges": 41, "oxygens_on_one_Si": 14, "O_O_bonds": 0}, "structure_from_the_learned_potentials": {"cell_angstrom": [10.5, 10.5, 30.0], "elements": "O O O O O O O O O O Si O O Si O Si O Si Si Si O O Si O Si Si O O O O O O O O O Si Si Si Si O O O O Si Si Si Si O O O O O O Si O Si Si Si O Si Si O O O Si O O O O O O O O O Hf O O Hf O O O O Hf Hf O Hf Hf O O O O O O O Hf Hf Hf O O O Hf O O O O Hf O O O O O Hf Hf O O O O Hf O O O Hf Hf O O Hf Hf O O O Hf O Hf O O Hf Hf O Hf O Hf O O O O O Sr O Zr Sr O Sr Sr O Sr O O Zr O O O Sr", "tags": "111111010110011001101100110001111110100000001100101011010100010101000000212212122222111121121111122112211112221212222211212122112222211111212211111111111111111111", "positions_angstrom": [[0.669, 3.729, 13.552], [6.597, 5.64, 12.951], [9.252, 9.712, 11.193], [1.152, 0.417, 10.548], [10.065, 5.011, 11.458], [7.38, 9.326, 16.032], [4.453, 9.65, 7.212], [1.671, 7.072, 14.546], [8.537, 1.467, 6.764], [8.679, 7.13, 10.888], [6.939, 4.049, 13.34], [7.376, 3.233, 5.451], [0.946, 4.693, 7.452], [0.876, 4.298, 17.589], [5.76, 0.448, 11.213], [6.876, 3.673, 9.374], [5.668, 2.308, 6.976], [5.773, 1.348, 12.698], [1.281, 2.074, 10.762], [7.638, 4.477, 6.492], [7.597, 4.679, 10.423], [7.007, 2.107, 9.777], [7.037, 1.801, 6.236], [3.736, 7.984, 9.271], [2.263, 6.024, 15.644], [10.264, 10.229, 10.014], [4.227, 7.091, 6.864], [0.634, 2.072, 7.044], [2.06, 8.692, 7.346], [10.294, 7.97, 12.875], [2.133, 3.618, 18.339], [3.798, 5.808, 10.761], [7.036, 0.907, 13.625], [9.204, 0.836, 16.516], [7.616, 8.187, 12.873], [10.15, 5.696, 7.476], [8.978, 8.284, 11.975], [1.544, 3.213, 7.782], [5.978, 0.838, 9.623], [6.539, 0.26, 5.859], [0.088, 8.867, 9.178], [5.784, 6.479, 8.841], [7.687, 3.846, 7.99], [4.573, 2.698, 8.101], [6.255, 7.251, 12.688], [4.715, 6.838, 10.029], [0.469, 8.68, 7.596], [9.09, 5.178, 6.351], [10.306, 2.437, 11.415], [5.279, 3.87, 9.016], [5.649, 7.6, 11.177], [10.352, 9.984, 6.82], [2.455, 2.356, 11.788], [0.849, 8.424, 14.055], [9.738, 0.863, 8.951], [10.029, 3.686, 12.451], [5.798, 6.813, 7.234], [8.956, 5.613, 10.45], [4.536, 1.378, 9.057], [9.944, 0.983, 7.35], [3.575, 8.362, 7.682], [8.501, 3.689, 13.035], [6.461, 5.6, 6.405], [10.454, 8.945, 15.301], [6.073, 9.755, 7.075], [4.403, 0.89, 13.382], [9.519, 5.755, 8.969], [6.605, 8.215, 6.923], [3.15, 3.108, 7.441], [6.627, 10.364, 8.491], [1.504, 2.949, 9.369], [10.481, 7.232, 7.079], [4.532, 1.382, 22.732], [3.364, 5.08, 14.981], [1.03, 8.103, 24.122], [1.027, 9.357, 22.538], [0.79, 5.497, 18.824], [6.279, 5.519, 23.021], [6.17, 1.428, 16.905], [1.032, 6.632, 22.734], [6.278, 4.144, 24.492], [8.026, 9.359, 22.539], [9.78, 5.52, 23.022], [4.532, 2.852, 24.123], [6.283, 5.185, 20.846], [9.516, 6.604, 19.391], [9.671, 1.379, 18.483], [9.752, 5.248, 20.939], [8.029, 6.635, 22.731], [2.85, 2.762, 20.623], [7.926, 2.47, 18.773], [1.033, 4.106, 22.542], [6.229, 10.235, 20.745], [2.98, 1.775, 16.494], [1.217, 3.878, 20.467], [0.935, 9.722, 20.225], [2.984, 1.624, 18.378], [2.782, 1.704, 24.549], [2.779, 4.145, 24.5], [9.362, 7.12, 17.432], [8.135, 3.728, 20.408], [9.775, 1.706, 24.549], [2.782, 6.956, 24.549], [4.419, 0.068, 18.785], [10.003, 2.827, 20.173], [6.283, 6.23, 18.976], [4.742, 2.641, 18.718], [6.279, 9.396, 24.497], [8.03, 1.387, 22.723], [4.53, 6.634, 22.73], [2.753, 10.49, 20.947], [9.777, 0.269, 23.022], [4.627, 3.766, 20.45], [6.278, 6.953, 24.548], [9.78, 6.955, 24.548], [4.536, 9.358, 22.537], [4.527, 4.107, 22.541], [2.779, 0.27, 23.022], [4.512, 5.139, 18.896], [8.1, 5.12, 18.916], [1.029, 1.382, 22.739], [4.293, 9.35, 20.349], [4.531, 8.103, 24.121], [9.71, 0.212, 20.876], [2.78, 9.396, 24.49], [8.03, 2.853, 24.118], [6.279, 1.256, 19.004], [1.177, 1.029, 19.051], [8.03, 4.111, 22.536], [6.284, 1.702, 24.546], [8.029, 8.104, 24.123], [9.778, 4.147, 24.493], [6.282, 0.267, 23.021], [6.327, 6.11, 17.029], [10.334, 9.673, 18.413], [2.98, 6.506, 19.036], [8.198, 9.372, 20.435], [7.934, 10.45, 18.758], [1.03, 2.855, 24.126], [7.634, 7.627, 19.634], [2.781, 5.517, 23.026], [9.775, 9.397, 24.494], [2.369, 8.27, 19.771], [2.712, 5.415, 20.81], [0.992, 5.13, 16.218], [5.926, 3.009, 12.52], [2.105, 1.473, 14.163], [5.133, 7.816, 13.68], [7.399, 0.766, 15.588], [3.776, 9.391, 12.091], [4.775, 7.652, 19.294], [2.839, 4.647, 12.515], [8.469, 4.964, 16.336], [1.882, 9.538, 13.568], [5.215, 7.972, 16.001], [10.159, 3.278, 17.451], [6.787, 3.82, 14.935], [9.274, 9.046, 16.838], [2.893, 6.764, 16.998], [9.991, 8.167, 20.52], [6.322, 2.582, 20.675], [4.837, 3.717, 16.419]]}, "structure_after_r2SCAN": {"cell_angstrom": [10.5, 10.5, 30.0], "elements": "O O O O O O O O O O Si O O Si O Si O Si Si Si O O Si O Si Si O O O O O O O O O Si Si Si Si O O O O Si Si Si Si O O O O O O Si O Si Si Si O Si Si O O O Si O O O O O O O O O Hf O O Hf O O O O Hf Hf O Hf Hf O O O O O O O Hf Hf Hf O O O Hf O O O O Hf O O O O O Hf Hf O O O O Hf O O O Hf Hf O O Hf Hf O O O Hf O Hf O O Hf Hf O Hf O Hf O O O O O Sr O Zr Sr O Sr Sr O Sr O O Zr O O O Sr", "tags": "111111010110011001101100110001111110100000001100101011010100010101000000212212122222111121121111122112211112221212222211212122112222211111212211111111111111111111", "positions_angstrom": [[0.433, 3.669, 13.547], [6.469, 5.652, 13.018], [9.085, 9.758, 11.094], [1.075, 0.436, 10.589], [9.982, 5.072, 11.487], [7.149, 9.776, 15.765], [4.453, 9.65, 7.212], [1.551, 7.25, 14.216], [8.537, 1.467, 6.764], [8.552, 7.171, 10.802], [6.763, 4.021, 13.224], [7.376, 3.233, 5.451], [0.946, 4.693, 7.452], [0.457, 4.667, 17.298], [5.688, 0.424, 11.176], [6.876, 3.673, 9.374], [5.668, 2.308, 6.976], [5.647, 1.376, 12.599], [1.187, 2.102, 10.747], [7.638, 4.477, 6.492], [7.558, 4.705, 10.417], [7.005, 2.107, 9.793], [7.037, 1.801, 6.236], [3.736, 7.984, 9.271], [2.013, 6.235, 15.392], [10.214, 10.226, 10.006], [4.227, 7.091, 6.864], [0.634, 2.072, 7.044], [2.06, 8.692, 7.346], [10.148, 8.065, 12.734], [1.683, 3.948, 18.064], [3.736, 5.772, 10.693], [6.987, 1.04, 13.437], [8.953, 1.2, 16.295], [7.499, 8.175, 12.842], [10.15, 5.696, 7.476], [8.809, 8.338, 11.881], [1.544, 3.213, 7.782], [5.978, 0.838, 9.623], [6.539, 0.26, 5.859], [0.088, 8.867, 9.178], [5.784, 6.479, 8.841], [7.687, 3.846, 7.99], [4.573, 2.698, 8.101], [6.12, 7.26, 12.685], [4.681, 6.805, 10.004], [0.469, 8.68, 7.596], [9.09, 5.178, 6.351], [10.179, 2.495, 11.303], [5.279, 3.87, 9.016], [5.583, 7.564, 11.159], [10.352, 9.984, 6.82], [2.32, 2.46, 11.789], [0.721, 8.618, 13.837], [9.738, 0.863, 8.951], [9.859, 3.679, 12.394], [5.798, 6.813, 7.234], [8.899, 5.656, 10.427], [4.536, 1.378, 9.057], [9.944, 0.983, 7.35], [3.575, 8.362, 7.682], [8.314, 3.688, 12.896], [6.461, 5.6, 6.405], [10.388, 9.208, 15.092], [6.073, 9.755, 7.075], [4.326, 0.871, 13.337], [9.519, 5.755, 8.969], [6.605, 8.215, 6.923], [3.15, 3.108, 7.441], [6.627, 10.364, 8.491], [1.504, 2.949, 9.369], [10.481, 7.232, 7.079], [4.098, 1.803, 22.414], [3.034, 5.184, 14.776], [0.596, 8.524, 23.804], [0.593, 9.778, 22.22], [0.39, 5.889, 18.512], [5.844, 5.939, 22.703], [5.742, 1.683, 16.693], [0.598, 7.052, 22.416], [5.844, 4.564, 24.174], [7.592, 9.78, 22.221], [9.345, 5.941, 22.704], [4.097, 3.272, 23.805], [5.864, 5.604, 20.532], [9.102, 7.011, 19.059], [9.241, 1.754, 18.274], [9.317, 5.66, 20.616], [7.595, 7.055, 22.413], [2.414, 3.158, 20.346], [7.485, 2.885, 18.482], [0.598, 4.526, 22.224], [5.799, 10.618, 20.448], [2.654, 2.059, 16.296], [0.787, 4.276, 20.157], [0.511, 10.063, 19.949], [2.563, 1.963, 18.17], [2.347, 2.124, 24.231], [2.345, 4.565, 24.182], [8.99, 7.486, 17.095], [7.701, 4.146, 20.097], [9.34, 2.126, 24.231], [2.347, 7.376, 24.231], [4.005, 0.417, 18.504], [9.571, 3.221, 19.912], [5.872, 6.622, 18.649], [4.309, 2.999, 18.472], [5.845, 9.816, 24.179], [7.596, 1.808, 22.405], [4.095, 7.054, 22.412], [2.328, 10.886, 20.628], [9.343, 0.69, 22.704], [4.2, 4.167, 20.154], [5.844, 7.373, 24.23], [9.345, 7.376, 24.23], [4.101, 9.779, 22.219], [4.092, 4.527, 22.222], [2.345, 0.69, 22.704], [4.113, 5.504, 18.573], [7.686, 5.528, 18.591], [0.594, 1.802, 22.42], [3.858, 9.719, 20.052], [4.097, 8.524, 23.803], [9.289, 0.606, 20.567], [2.346, 9.817, 24.172], [7.595, 3.274, 23.8], [5.855, 1.625, 18.756], [0.731, 1.355, 18.756], [7.595, 4.532, 22.218], [5.85, 2.123, 24.228], [7.594, 8.524, 23.805], [9.344, 4.567, 24.175], [5.848, 0.687, 22.703], [5.942, 6.522, 16.705], [9.866, 9.961, 18.196], [2.591, 6.881, 18.728], [7.785, 9.746, 20.125], [7.529, 10.894, 18.513], [0.595, 3.275, 23.808], [7.221, 8.038, 19.264], [2.346, 5.937, 22.708], [9.34, 9.817, 24.176], [1.961, 8.65, 19.458], [2.301, 5.807, 20.498], [0.643, 5.477, 15.926], [5.739, 3.042, 12.374], [1.904, 1.574, 14.043], [4.98, 7.88, 13.614], [7.143, 1.295, 15.409], [3.675, 9.431, 11.936], [4.365, 8.03, 18.988], [2.415, 4.848, 12.36], [8.072, 5.397, 16.032], [1.755, 9.699, 13.31], [4.96, 8.575, 15.822], [9.694, 3.709, 17.197], [6.639, 3.649, 14.819], [9.014, 9.415, 16.477], [2.581, 7.06, 16.703], [9.548, 8.522, 20.282], [5.9, 2.998, 20.411], [4.518, 3.949, 16.192]]}, "run_times": ["melt and quench of 2 cells with the learned potential PET-MAD, 64 runs (162 atoms): 3,407 to 6,170 s each on 4 vCPUs (AMD EPYC).", "r²SCAN relaxation, 128 runs (162 atoms): 111 to 1,262 s each on 16 vCPUs (AMD EPYC, Intel Xeon).", "HSE06 single point, 4 runs (162 atoms): 439 to 702 s each on 16 vCPUs (AMD EPYC)."]}